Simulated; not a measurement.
{"formula": "La2ScPd4Ga3", "space_group": "P-4m2", "property": "plasma frequency and Fermi velocity", "method": {"name": "r²SCAN", "program": "The DFT code and BoltzTraP2 26.3.1", "known_error": "In our tests on 28 metals, its plasma frequencies missed the measured ones by 13% in the median and were mostly too high, most of all in the magnets Fe and FeSn, at 1.7 and 2.6 times the measured."}, "notes": ["BoltzTraP2 interpolated the bands from 654 irreducible k-points. The sums over the Fermi surface are at 300 K, without spin–orbit coupling. The plasma frequency is Drude's, unscreened. All electrons are taken to have one mean free path λ, which isn't calculated. Correlations that make electrons heavier are left out."], "structure": {"cell": {"a": 4.281, "c": 11.037}, "sites": [["La", "2g", 0, 0.5, 0.2634], ["Sc", "1a", 0, 0, 0], ["Pd", "1c", 0.5, 0.5, 0.5], ["Pd", "1d", 0, 0, 0.5], ["Pd", "2g", 0, 0.5, 0.8527], ["Ga", "1b", 0.5, 0.5, 0], ["Ga", "2g", 0, 0.5, 0.622]], "relaxed_in": "r²SCAN", "starting_structure": "a calculated one from the Alexandria database"}, "values": {"plasma_frequency_eV": 3.59, "rms_fermi_velocity_1e5_m_per_s": 4.0, "resistivity_times_mean_free_path_1e-16_ohm_m2": 16.0, "lowest_plasma_frequency_eV": 1.72, "highest_plasma_frequency_eV": 4.22, "resistivity_times_mean_free_path_along_best_axis_1e-16_ohm_m2": 11.6, "resistivity_times_mean_free_path_along_worst_axis_1e-16_ohm_m2": 68.3}, "ground_state": {"method": "r²SCAN", "program": "dft", "energy_above_hull_meV_per_atom": 31, "magnetic_order": "none"}, "notes_on_the_results": {"notes": ["The plasma frequency is 4.22 eV in the ab plane and 1.72 along c, with a root mean square of 3.59. On their own k-mesh, these sums have 0.62 states per eV and atom at the Fermi level.", "The resistivity times λ is 11.6 × 10⁻¹⁶ Ω m² in the ab plane and 68.3 along c, with a harmonic mean of 16.0."]}, "run_times": {"this_property": ["r²SCAN single point with band energies (10 atoms, 256 k-points, bands at 50 k-points): 35 s on 4 vCPUs (AMD EPYC).", "r²SCAN single point with band energies, 6 runs (10 atoms, 256 k-points): from 21 s (bands at 252 k-points) to 35 s (bands at 320 k-points) on 16 vCPUs (AMD EPYC), summing to 3.0 min.", "BoltzTraP2, band interpolation and Boltzmann transport, 4 runs (10 atoms, 9 bands): from 3 s (50 irreducible k-points) to 7 s (654 irreducible k-points) on 4 vCPUs (AMD EPYC), summing to 19 s.", "Together these used 51 vCPU-minutes."]}}